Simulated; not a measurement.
{"formula": "LaPO4", "space_group": "P2_1/c", "property": "relaxed structure and ground state", "method": {"name": "B3LYP", "program": "dft", "in_general": "The crystal is relaxed with density functional theory in a plane-wave PAW code, using B3LYP, a hybrid functional that was fitted to molecules, with a fifth of exact exchange, with spin. DFT starts from a learned potential's guess (PET-MAD or PET-OMat) where that lies near the starting structure, and from the starting structure too where the guess goes far. A few collinear magnetic orders are tried wherever a moment survives, and the relaxation keeps the starting symmetry unless such an order lowers it. All this is at 0 K, for perfectly ordered crystals, without zero-point energy, spin–orbit coupling, a Hubbard U or long-range dispersion forces. Here r²SCAN relaxes each crystal first and searches its magnetic orders. B3LYP then relaxes it again on a coarser k-mesh, and its energy is corrected to the usual mesh by the change that r²SCAN shows between the two. In HSE06, where we tested it, that leaves an error of about 2 meV per atom in an insulator, and up to 20 in a metal. Where both functionals give a crystal no moments and a gap of over 0.15 eV, and r²SCAN shows that the coarser mesh displaces its structure, that is corrected in the same way."}, "structure": {"cell": {"a": 6.574, "b": 7.162, "c": 8.344, "beta": 125.98}, "sites": [["La", "4e", 0.1883, 0.1582, 0.2853], ["P", "4e", 0.3055, 0.6608, 0.196], ["O", "4e", 0.1182, 0.6732, 0.6193], ["O", "4e", 0.1914, 0.5072, 0.2496], ["O", "4e", 0.3324, 0.6017, 0.0316], ["O", "4e", 0.4255, 0.212, 0.13]], "relaxed_in": "B3LYP", "starting_structure": "a measured one from the Crystallography Open Database", "before_relaxation": {"space_group": "P2_1/c", "cell": {"a": 6.503, "b": 7.071, "c": 8.28, "beta": 126.59}, "sites": [["La", "4e", 0.1809, 0.1603, 0.2815], ["P", "4e", 0.3074, 0.6639, 0.1953], ["O", "4e", 0.1165, 0.6685, 0.6201], ["O", "4e", 0.1974, 0.5077, 0.2497], ["O", "4e", 0.327, 0.6071, 0.0252], ["O", "4e", 0.4176, 0.2168, 0.1277]]}}, "values": {"volume_Å3_per_atom": 13.25, "density_g_per_cm3": 4.89, "formation_energy_eV_per_atom": -3.271, "band_gap_eV": 7.5, "least_direct_gap_eV": 7.57, "magnetic_order": "none"}, "measured": ["Measured at an unlisted temperature: a = 6.503 Å, b = 7.071 Å, c = 8.280 Å and β = 126.59° (Ni et al., American Mineralogist 80, 21, 1995; COD 9001647). The relaxed volume is 4.0% larger. In the measured cell, the relaxed fractional coordinates put every atom within 0.06 Å of its measured place."], "notes_on_the_results": {"notes": ["Relaxed LaPO₄: space group P2_1/c, 24 atoms in the primitive cell, 13.25 Å³ per atom, 4.89 g/cm³", "Neighbours: La has 9 O at 2.51 to 2.83 Å [1 more O at 3.32 Å]. P has 4 O (1 at 1.53, 2 at 1.54 and 1 at 1.55 Å). O1 has 1 P at 1.55 Å and 3 La (1 at 2.65, 1 at 2.73 and 1 at 2.83 Å). O2 has 1 P at 1.54 Å and 2 La at 2.52 and 2.57 Å. O3 has 1 P at 1.54 Å and 2 La at 2.51 and 2.60 Å. O4 has 1 P at 1.53 Å and 2 La at 2.51 and 2.58 Å.", "Formation energy: −3.271 eV per atom, from double hcp La (space group P6_3/mmc), black P (space group Cmce; measured enthalpies start from red P or else from white P, which lies higher) and O₂ molecules.", "Magnetism: no moments.", "r²SCAN had relaxed the crystal to 12.86 Å³ per atom.", "Band gap (B3LYP): 7.50 eV, indirect, from the zone-boundary point k = (0.5, 0, 0) to Γ. The least direct gap is 7.57 eV, at the zone-boundary point k = (0.5, 0, 0). On this structure r²SCAN's gap is 5.17 eV, from the zone-boundary point k = (0.5, 0, 0) to a point near k = (0.32, 0, −0.39), and its least direct gap is 5.18 eV. Here k is in the reciprocal axes of the conventional cell."]}, "run_times": {"this_calculation": ["r²SCAN single point, 3 runs (24 atoms): from 8 s (126 k-points) to 12 s (36 k-points, spin-polarised) on 16 vCPUs (Intel Xeon), summing to 30 s.", "r²SCAN single point (24 atoms, 12 k-points): 7 s on 4 vCPUs (Intel Xeon).", "r²SCAN relaxation (24 atoms, 36 k-points, 6 steps): 25 s on 16 vCPUs (Intel Xeon).", "B3LYP relaxation (24 atoms, 12 k-points, 8 steps): 3.9 min on 16 vCPUs (Intel Xeon).", "r²SCAN single point with band energies, 2 runs (24 atoms, 36 k-points): 9 s (bands at 32 k-points) and 18 s (bands at 90 k-points) on 16 vCPUs (Intel Xeon).", "B3LYP single point with band energies (24 atoms, 3×3×3 k-mesh, bands at 2 k-points): 2.0 min on 16 vCPUs (Intel Xeon).", "Together these used 1.9 vCPU-hours."]}}